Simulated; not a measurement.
{"formula": "K2MgMnBr6", "space_group": "P2_1/c", "property": "magnetic ground state among collinear orders", "method": {"name": "r²SCAN+U+rVV10 (U = 1.7 eV on Mn)", "program": "dft", "known_error": "On oxides and halides with a U in our tests, it told rightly whether a magnet has a net moment or is an antiferromagnet in 158 of 184, missed measured ordered moments by 0.3 μB on average, and gave an order to 10 of 11 that really have none. Its competing phases and elements may have used any of our builds. Put on one zero, their energies agreed within 0.13 meV per atom in nine of ten, but about one magnetic run in fifty ended in another state."}, "notes": ["The moments are spins alone, and a site's is that within a sphere whose radius is about 0.4 of its atom's shortest bond.", "In our tests on five chlorides and bromides, the gap in r²SCAN with a U was up to 1.5 eV too narrow."], "caution": "Some of these results are doubtful; see the notes after them.", "values": {"magnetic_order": "antiferromagnetic", "kind_of_order_is_decided_in_this_method": true, "net_moment_μB_per_formula_unit": 0.0, "site_moments_μB": {"Mn": [4.56, -4.56]}, "list_of_orders": [{"order": "the ground state's order (spins opposed in none of the Mn–Mn pairs at 7.24 Å and all at 7.38 Å)", "energy_meV_per_magnetic_atom": -2.2}, {"order": "spins opposed in all of the Mn–Mn pairs at 7.24 Å and half at 7.38 Å", "energy_meV_per_magnetic_atom": -2.1}, {"order": "spins opposed in none of the Mn–Mn pairs at 7.24 Å and half at 7.38 Å", "energy_meV_per_magnetic_atom": -1.7}, {"order": "parallel spins", "energy_meV_per_magnetic_atom": 0}]}, "structure": {"cell": {"a": 7.238, "b": 7.509, "c": 12.698, "beta": 124.73}, "sites": [["K", "4e", 0.2736, 0.0709, 0.75], ["Mg", "2a", 0, 0, 0], ["Mn", "2d", 0.5, 0, 0.5], ["Br", "4e", 0.1666, 0.0079, 0.2491], ["Br", "4e", 0.2367, 0.7009, 0.0402], ["Br", "4e", 0.3422, 0.1993, 0.0404]], "relaxed_in": "r²SCAN+U+rVV10 (U = 1.7 eV on Mn)", "starting_structure": "a calculated one from the Alexandria database"}, "ground_state": {"method": "r²SCAN+U+rVV10", "program": "dft", "energy_above_hull_meV_per_atom": 26}, "notes_on_the_results": {"notes": ["By their coarse meshes of k-points, the list's energies can be several meV off.", "Spins are parallel out to 7.24 Å, and opposed in all of the Mn–Mn pairs at 7.38 Å and in none at 7.51 Å. The spins form alternating (001) layers, 5.2 Å apart. With its spins parallel, the net moment is 5.00 μB per formula unit, which counts the spin outside the spheres too.", "This is the lowest state found from six collinear starts. The list's distances and energies, per Mn, are from rougher runs with fewer k-points, on the structure relaxed from parallel spins. With the full k-points, and relaxed only where that promised a gain, this state lies 2.2 meV per Mn below parallel spins. Relaxing this order promised next to no gain, so its structure is the one to which the parallel start relaxed."]}}